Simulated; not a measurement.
{"formula": "Fe2AlO4", "space_group": "Fd-3m", "property": "surface energy and work function", "of": {"face": "(1 1 1)", "termination": "half a plane of Fe, with Al at 0.60 Å beneath it as cut"}, "method": {"name": "r²SCAN on a slab", "program": "dft", "known_error": "In our r²SCAN tests on four faces of Fe and Ni, work functions were 0.25 to 1.0 eV too low, and Fe's mean surface energy matched measurement; other magnets' are untested."}, "notes": ["The slab was started in the crystal's magnetic order, and no other was tried at the face.", "The surface stress is rough: in our test on one face of a metal, it went from 0.8 to 1.9 N/m with the mesh and the thickness.", "The moments are sizes, for each element's outermost atoms, however deep those lie. Each is within a sphere whose radius is about 0.4 of its atom's shortest bond, so a change in that bond at the face changes the value by that alone.", "The cut leaves half of one plane on each side, and a face that ends in a whole plane can have very different values.", "The cut breaks 10.1 Fe–O (2.07 Å) and 6.8 Al–O (1.79 Å) bonds per nm², for the two new faces together.", "The slab's atoms weren't shaken in DFT, so any distortion that orders the orbitals at the face may have been missed. In our tests with a U on six faces whose ions have a choice of orbitals, shaking lowered two surface energies, by 12 and 23%.", "The slab is bare and stoichiometric. A learned potential (PET-OMat) chose its cut and starting positions, from which r²SCAN relaxed it, with its middle held. A reconstruction may have been missed, and no other thickness was tried.", "The remaining notes are on the crystal's structure and ground state.", "Without a U, r²SCAN can turn an insulating oxide or halide with moments into a metal.", "r²SCAN can give a metal moments that are too large, or that the real one lacks, and can choose the wrong order.", "r²SCAN puts the magnetic metals Cr, Fe and Co too low in energy beside many of their compounds, so this crystal's energy above the hull may be too high."], "caution": "Some of these results are doubtful; see the notes after them.", "structure": {"origin_choice": 2, "cell": {"a": 8.266}, "sites": [["Fe", "16c", 0, 0, 0], ["Al", "8b", 0.375, 0.375, 0.375], ["O", "32e", 0.2503, 0.2503, 0.2503]], "relaxed_in": "r²SCAN", "starting_structure": "a calculated one from the Materials Project", "slab": {"atoms": 84, "thickness_A": 14.3, "surface_cell": {"a": 5.85, "b": 10.12, "gamma": 90.0}}}, "values": {"surface_energy_J_per_m2": 1.84, "work_function_eV": 3.56, "tensile_surface_stress_averaged_over_directions_N_per_m": -3.4, "outer_atoms_move_out_from_slab_middle_A": {"Fe": -0.3}, "moment_within_spheres_of_topmost_atoms_μB": {"Fe": 3.2}, "their_moment_within_spheres_in_the_crystal_μB": {"Fe": 3.75}}, "ground_state": {"method": "r²SCAN", "program": "dft", "energy_above_hull_meV_per_atom": 65, "magnetic_order": "ferromagnetic"}, "notes_on_the_results": {"notes": ["In r²SCAN+U (U = 2.5 eV on Fe) the crystal has a gap of 0.14 eV. Here it's relaxed and cut without the U, which our slabs keep only for closed shells, or for magnets with a clear gap. The slab's d or f electrons may still have settled in other orbitals than the crystal's, which isn't checked directly.", "Another cut of this face gives 1.9 J/m², as the mean of its two sides.", "Another cut of this face gives 1.76 J/m².", "The remaining notes are on the crystal's structure and ground state.", "The Fe ions lie on a symmetry axis and, by a rough count from the net moment, may have their d level partly filled, and no run started from a Jahn–Teller distortion that alternates from ion to ion. So r²SCAN could have missed a gap that needs such a distortion, or an order of the orbitals or charges."]}, "run_times": {"this_property": ["The learned potential PET-OMat, first guess at the structure, which DFT may not use (14 atoms): 13 s on 4 vCPUs (AMD EPYC).", "The learned potential PET-OMat, screening and relaxations of candidate slabs, 4 runs: from 94 s (at most 96 atoms, 1 face) to 6.9 min (at most 96 atoms, 6 faces) on 16 vCPUs (AMD EPYC), summing to 19 min.", "r²SCAN relaxation in a fixed cell, 6 runs (spin-polarised, cell with vacuum): from 82 s (56 atoms, 35 k-points, 7 steps) to 10 min (42 atoms, 49 k-points, 10 steps) on 16 vCPUs, summing to 23 min.", "r²SCAN single point, 10 runs (spin-polarised): from 42 s (14 atoms, 1,610 k-points) to 3.4 min (84 atoms, 60 k-points, cell with vacuum) on 16 vCPUs, summing to 17 min.", "Together these used 16 vCPU-hours.", "These runs were for 6 cuts of its faces together."]}}